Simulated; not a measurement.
{"step": "Co(EtCp)2* + O* → Co(EtCp)* + cyclo[C(CH2CH3)(O)CHCHCHCH]*", "abbreviations": {"EtCp": "ethylcyclopentadienyl, C7H9"}, "face": "Co(0001)", "about": "Part of a network of reactions for the thermal atomic layer deposition of Co on itself. The slab was cut from the crystal at rev-vdW-DF2's lattice (a = 2.478, c = 4.003 Å), and is 6.0 Å thick, with its lowest 50% of atoms held. It's a magnet in rev-vdW-DF2, with up to 1.7 μB on an atom, and the learned potentials that proposed its structures take no spin. In rev-vdW-DF2's tests of this slab with Cl, CO and an adatom, a finer k-mesh than the energies' moved an energy of adsorption by up to 0.02 eV (1.2%), a wider cell (where the site was the same) by 0.01 eV (0.7%), and more held layers by 0.02 eV (0.9%), where the percentages are of those energies' mean size. r²SCAN+rVV10 makes the clean slab a stronger magnet than rev-vdW-DF2 does (1.80 μB an atom against 1.67), and can stand apart on it: counted from CH₄ and H₂, it puts a C atom 0.67 eV higher, against at most 0.13 on the pure metals without spin.", "method": "Plane-wave PAW DFT in our DFT code. rev-vdW-DF2 made the structures and vibrations, from starts that learned potentials proposed, and r²SCAN+rVV10, optB88-vdW and RPBE are single points on those structures. optB88-vdW is close kin to rev-vdW-DF2, so their agreement shows little, and RPBE has no dispersion, so it binds large fragments too weakly. A star marks what is adsorbed. Each fragment is alone in its cell on a clean face, where a film that grows is crowded and rough. Energies are electronic, with no zero-point energy unless they say so. The slab is Co100, with its lowest 50 atoms held, in a cell of 1.33 nm² by 25 Å, with a dipole correction. Its k-mesh is 2×2 shifted for structures and 2×2 shifted for energies, which are extrapolated from a Gaussian smearing of 0.2 eV. Each energy had a search for lower electronic states. rev-vdW-DF2's also tested for a magnet, and the other methods have spin only where it found one. Wavenumbers are with the slab held still, so by the reduced mass the stretch of a bond to one of its atoms is too low, by up to about half where that atom is much the lighter. Reactants and products are each at their lowest found, and apart, from runs that aren't among those timed here. For a metal complex that any cycle doses, a whole silane, H2, O2, O3 and N2O, that is only among the forms in which it lands from the gas. Atoms count as bonded within 1.22 times the sum of their covalent radii plus 0.1 Å, and hollows of different stacking aren't told apart.", "search": "The learned potential PET-MAD began 64 scans, and refined the lowest. Another learned potential climbed from 32 copies of the lowest tops. DFT tried 3 of the lowest paths, and a lower one may exist. Moves between sites and conformers are taken to be faster than the step. One calculator jumped between all these structures, which is the likely cause of any warning on its trajectory's energy.", "known_errors": ["Against 15 barriers of small molecules on Ru, Rh, Ir and NiAl, derived from measurements (three are those of functionals that match molecular beams, one of them RPBE), the mean absolute error was 0.41 eV (46% of the mean size) in rev-vdW-DF2, 0.50 (55%) in r²SCAN+rVV10, 0.35 (39%) in optB88-vdW and 0.16 (18%) in RPBE. On average rev-vdW-DF2 put the 7 from the gas 0.56 eV (77%) too low, the 5 splittings on the surface 0.29 eV (31%) too low and the 3 recombinations 0.28 eV (22%) too high. In rev-vdW-DF2, 29 differences between them of over 0.2 eV (0.87 on average) were 58% off, and 86% had the right sign. So rev-vdW-DF2 missed our pass mark (0.2 eV and 25%, with differences under 50% off and 85% right in sign). RPBE met it. Trends between faces are barely tested. No measured case had a halogen, a precursor or a large ligand, or was on Mo or a silicide.", "In all 26 whole reactions that were checked against tabulated enthalpies (of metal halides, carbonyls and RuO₄), all four methods put the way from the gaseous precursor to the film too far uphill, by a mean 1.6 to 1.9 eV a molecule (47% to 57% of the mean size). Their spread doesn't show this error, and how it's shared among the steps is unknown.", "A random 162 steps were searched again on PET-MAD alone, about three times as hard and from another seed. In rev-vdW-DF2 its top was over 0.1 eV lower (about 14% of a typical barrier) in 24, and that much higher in 11. Only 10 of the lower ones were converged saddles that lead to the products, and those were at most 0.5 eV lower.", "As a test of the program alone, VASP made r²SCAN+rVV10 single points on the same structures for 1099 steps of smaller fragments without spin. Its barriers differed from our DFT code's by a mean 0.004 eV (0.6% of their mean size), and by at most 0.03."], "outcome": "On the lowest proposed path DFT couldn't converge this step's saddle, so the barrier is only an estimate, which may be too high or too low. The top is no stationary point: DFT relaxed it with its reacting coordinates held where PET-MAD's path was highest, and with springs on any other bond within the adsorbate that was about to part. Its distances from the slab were held too, as a first relaxation slid away from that point or was otherwise unsound. ", "reaction_energy_eV": {"rev-vdW-DF2": -0.27, "r²SCAN+rVV10": -0.78, "optB88-vdW": -0.21, "RPBE": 0.16, "range": "0.94 eV, 265% of their mean size (0.57 eV without RPBE)", "signs": "differ, but only by RPBE's"}, "in_rev-vdW-DF2": {"apart": {"Co(EtCp)2*": "C to 1 Co (×2); C to 3 Co; H to 1 Co", "O*": "O to 3 Co", "Co(EtCp)*": "Co to 3 Co", "cyclo[C(CH2CH3)(O)CHCHCHCH]*": "C to 1 Co (×5); O to 3 Co"}, "at_the_top": {"bonds_to_the_slab_Å": {"C22–Co(s)": [2.2], "H24–Co(s)": [1.67], "C25–Co(s)": [2.17, 2.25], "C26–Co(s)": [2.0], "C28–Co(s)": [2.04], "C30–Co(s)": [2.1, 2.23, 2.24], "H31–Co(s)": [1.84], "C32–Co(s)": [1.94], "O34–Co(s)": [1.8, 1.86, 1.91]}, "own_bonds_Å": {"C2–C6": 1.52, "Co1–C9": 2.08, "C6–C9": 1.49, "Co1–C10": 2.05, "C9–C10": 1.44, "Co1–C12": 2.06, "C10–C12": 1.44, "Co1–C14": 2.04, "C12–C14": 1.43, "Co1–C16": 2.03, "C9–C16": 1.43, "C14–C16": 1.44, "C18–C22": 1.53, "C22–H24": 1.2, "C22–C25": 1.49, "C25–C26": 1.5, "Co1–C28": 2.1, "C26–C28": 1.48, "Co1–C30": 1.97, "C28–C30": 1.54, "C30–H31": 1.14, "Co1–C32": 2.35, "C25–C32": 1.47, "C30–C32": 1.5}, "bader_charge_e": -1.39, "bader_charges_e": {"Co1": 0.64, "C2": 0.02, "C6": 0.06, "C9": -0.08, "C10": -0.13, "C12": -0.11, "C14": -0.1, "C16": -0.12, "C18": 0.03, "C22": -0.04, "C25": -0.14, "C26": -0.13, "C28": -0.27, "C30": -0.36, "C32": -0.23, "O34": -0.96}, "work_function_eV": {"clean": 5.22, "with_it": 3.96}, "d_band_centre_of_the_bonded_atoms_when_clean_eV": -1.39, "moment_of_the_cell_μB": {"clean": 165.6, "with_it": 162.74}, "largest_move_of_a_slab_atom_Å": 0.18}}, "notes": ["Co(EtCp)2* is taken as it lands from the gas, with no full bond from its Co to the slab. A form with one may be much lower, and may be the one in which it lands on another face.", "Whatever has over nine atoms other than H is in a wider cell than the rest. Each energy is taken against its own cell's clean slab."], "doubts": ["Some of these results are doubtful; see the notes after them."], "notes_on_the_results": {"doubts": ["The top changes the cell's moment by -2.9 μB in rev-vdW-DF2, but by -0.2 in r²SCAN+rVV10, so their magnetic states may differ.", "The top had the program's warning on its electronic state: misaligned moment."]}, "run_times": ["a search for a fragment's poses with the learned potential PET-MAD (133 atoms): 1,648 s on 16 vCPUs (AMD EPYC).", "a search for a step's saddles with the learned potential PET-MAD (134 atoms): 7,989 s on 16 vCPUs (AMD EPYC).", "rev-vdW-DF2 search for a saddle and its ends in our DFT code, with the learned potential PET-MAD choosing the steps (134 atoms): 38,532 s on 16 vCPUs (AMD EPYC).", "rev-vdW-DF2 relaxation of a slab in our DFT code (100 atoms): 225 s on 16 vCPUs (AMD EPYC).", "rev-vdW-DF2 single point on a slab in our DFT code, with a search for lower electronic states, 3 runs (100 to 134 atoms): 552 to 685 s each on 16 vCPUs (Intel Xeon).", "r²SCAN+rVV10 single point on a slab in our DFT code, with a search for lower electronic states, 2 runs (100 to 134 atoms): 776 to 836 s each on 16 vCPUs (AMD EPYC, Intel Xeon).", "optB88-vdW single point on a slab in our DFT code, with a search for lower electronic states, 2 runs (100 to 134 atoms): 289 to 593 s each on 16 vCPUs (AMD EPYC, Intel Xeon).", "RPBE single point on a slab in our DFT code, with a search for lower electronic states, 2 runs (100 to 134 atoms): 297 to 909 s each on 16 vCPUs (AMD EPYC, Intel Xeon).", "searches for saddles and their ends with a learned potential, and not DFT (134 atoms): 32 s on one shared H100.", "rev-vdW-DF2 relaxation of a held top in our DFT code, with the learned potential PET-MAD choosing the steps (134 atoms): 1,098 s on 16 vCPUs (Intel Xeon).", "rev-vdW-DF2 force constants of an adsorbate by finite differences in our DFT code, 6 runs (134 atoms): 2,507 to 3,644 s each on 16 vCPUs (AMD EPYC, Intel Xeon)."]}